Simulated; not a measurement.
{"material": "amorphous Ta₀.₆Hf₀.₄O₂.₃ on Ge₇Sn", "family": "amorphous insulators on silicon, germanium and other cubic channels", "design": {"channel": "Ge7Sn", "host": "Ta", "guest": "Hf", "share": 0.4, "nitrogen": 0}, "what": "one periodic stack of amorphous Ta₀.₆Hf₀.₄O₂.₃ and Ge₇Sn(001), with two interfaces", "formula": "Hf16Sn12Ta24Ge76O108", "method": "A stack is periodic, with two abrupt interfaces on Ge₇Sn(001), and has no native oxide, interlayer, hydrogen or fixed charge. The insulator has just enough extra anions to take the electrons of the faces' cut bonds. The channel is an unstrained, ordered cell of eight atoms, and not a random alloy. The insulator was melted and quenched between the faces by the learned potential PET-MAD, with every mass set to 25 u, under restraints that keep the channel whole, its back bonds free of anions, the anions apart and the film unpolarised. Then r²SCAN relaxed it for up to about eight steps at one k-point, with the channel's inner planes held, and lined up the two sides by the potentials at their atoms. The insulator's edges are medians over 6 cells of the glass alone, which PET-MAD quenched and r²SCAN relaxed. They are from PBE0 with 1/ε∞ of exact exchange, in one snapshot of PET-MAD's zero-point and 300 K vibrations. The channel's edges are HSE06's at r²SCAN's lattice, with the valence edge raised as spin–orbit coupling raises r²SCAN's. The code is our DFT code, but for the channel's lattice and spin–orbit shift and the glass's ε∞, which are VASP's.", "check_against_measurements": {"summary": "This method failed its check, against internal photoemission from one group on 12 channels and photoemission from seven groups on silicon. Between channels, a change in the insulator's conduction edge over the channel's valence edge was 0.68 eV off (root mean square), where 0.5 was allowed and predicting no change gives 0.70. A change of insulator was 0.69 eV off for electrons, against 0.64, and 0.87 for holes, against 0.92. Without silica, both were about twice as far off as predicting no change. Against internal photoemission, the conduction edges of insulators other than silica lay 0.5 eV too low on silicon, on average, and 0.5 eV too high on germanium. Barriers for holes were 0.7 eV too high on average, and Al₂O₃'s and HfO₂'s on silicon 0.9 to 2.3 eV too high. Nine of the alloy channels weren't compared, SiGe among them. The channel's gap, which the barrier for electrons subtracts, is unchecked, as are the density, the permittivity and the bonds.", "properties": {}}, "caveats": ["The potential feels no long-range field, and it sets where the ions near the interface end up, and so the interface's dipole. Melting eight pairs again in r²SCAN moved their mean barriers by up to 0.7 eV, and the standard errors leave that out.", "A stack has a gap if r²SCAN gives it over 0.3 eV at its one k-point. The others are averaged in, and the mean is unsound if they are the majority.", "By our own rule, a cell is partly crystallised if its cations' strongest Bragg peak is over half a perfect crystal's. Glassy ones have 0.15 to 0.4 of it, and some lie between.", "The hybrid's gaps of these glasses can miss those of real films by about 2 eV either way. Silica's is 9.9 eV against a measured 8.9 (Afanas'ev and Stesmans, 2000)."], "caution": "Some of these results are doubtful; see the notes after them.", "this_stack": {"electron_barrier_ev": 2.224, "hole_barrier_ev": 3.382, "r2scan_gap_at_one_k_point_ev": 0.672}, "mean_of_all_stacks": {"electron_barrier_ev": 2.218, "hole_barrier_ev": 3.394, "percent_with_a_gap": 80.0}, "partly_crystallised": false, "strongest_bragg_peak_of_the_cations": 0.212, "mean_atom_of_the_channel_faces": {"bonds_to_insulator_anions": 2.0, "bonds_to_insulator_cations": 0.0, "bonds_along_the_face": 0.0, "share_with_under_four_bonds": 0.062}, "largest_force_left_ev_angstrom": 0.402, "quench_ps": 13.8, "structure_from_learned_potential": {"lattice_angstrom": [[11.592, 0.0, 0.0], [0.0, 11.592, 0.0], [0.0, 0.0, 34.104]], "sites_fractional": [["Ge", 0.0417, 0.0234, 0.4359], ["Ge", 0.2241, 0.2457, 0.4267], ["Ge", 0.0278, 0.5446, 0.4328], ["Ge", 0.2546, 0.7225, 0.4247], ["Ge", 0.5407, 0.0187, 0.4299], ["Ge", 0.7097, 0.2532, 0.4295], ["Ge", 0.4321, 0.4309, 0.4558], ["Ge", 0.7222, 0.7616, 0.4237], ["Ge", 0.1139, 0.3846, 0.3856], ["Sn", 0.3734, 0.1174, 0.3877], ["Ge", 0.1363, 0.8738, 0.3851], ["Sn", 0.4081, 0.5864, 0.3872], ["Ge", 0.5938, 0.3888, 0.385], ["Sn", 0.8759, 0.1298, 0.3894], ["Ge", 0.6251, 0.8883, 0.3779], ["Sn", 0.8684, 0.6289, 0.3857], ["Ge", 0.0002, 0.256, 0.3416], ["Ge", 0.2483, 0.9943, 0.3399], ["Ge", 0.0038, 0.7566, 0.3417], ["Ge", 0.2482, 0.4958, 0.3414], ["Ge", 0.4978, 0.25, 0.3409], ["Ge", 0.7546, 0.005, 0.3392], ["Ge", 0.5007, 0.751, 0.3414], ["Ge", 0.7407, 0.4927, 0.3421], ["Ge", 0.125, 0.125, 0.2988], ["Ge", 0.375, 0.375, 0.2988], ["Ge", 0.125, 0.625, 0.2988], ["Ge", 0.375, 0.875, 0.2988], ["Ge", 0.625, 0.125, 0.2988], ["Ge", 0.875, 0.375, 0.2988], ["Ge", 0.625, 0.625, 0.2988], ["Ge", 0.875, 0.875, 0.2988], ["Ge", 0.0041, 0.9959, 0.2577], ["Ge", 0.2459, 0.2541, 0.2577], ["Ge", 0.0041, 0.4959, 0.2577], ["Ge", 0.2459, 0.7541, 0.2577], ["Ge", 0.5041, 0.9959, 0.2577], ["Ge", 0.7459, 0.2541, 0.2577], ["Ge", 0.5041, 0.4959, 0.2577], ["Ge", 0.7459, 0.7541, 0.2577], ["Ge", 0.125, 0.375, 0.2138], ["Sn", 0.375, 0.125, 0.2138], ["Ge", 0.125, 0.875, 0.2138], ["Sn", 0.375, 0.625, 0.2138], ["Ge", 0.625, 0.375, 0.2138], ["Sn", 0.875, 0.125, 0.2138], ["Ge", 0.625, 0.875, 0.2138], ["Sn", 0.875, 0.625, 0.2138], ["Ge", 0.0041, 0.2541, 0.17], ["Ge", 0.2459, 0.9959, 0.17], ["Ge", 0.0041, 0.7541, 0.17], ["Ge", 0.2459, 0.4959, 0.17], ["Ge", 0.5041, 0.2541, 0.17], ["Ge", 0.7459, 0.9959, 0.17], ["Ge", 0.5041, 0.7541, 0.17], ["Ge", 0.7459, 0.4959, 0.17], ["Ge", 0.125, 0.125, 0.1289], ["Ge", 0.375, 0.375, 0.1289], ["Ge", 0.125, 0.625, 0.1289], ["Ge", 0.375, 0.875, 0.1289], ["Ge", 0.625, 0.125, 0.1289], ["Ge", 0.875, 0.375, 0.1289], ["Ge", 0.625, 0.625, 0.1289], ["Ge", 0.875, 0.875, 0.1289], ["Ge", 0.0029, 0.9937, 0.0847], ["Ge", 0.2526, 0.2485, 0.0886], ["Ge", 0.0011, 0.4974, 0.0885], ["Ge", 0.2543, 0.7516, 0.0856], ["Ge", 0.5083, 0.9917, 0.087], ["Ge", 0.7573, 0.2473, 0.0888], ["Ge", 0.4986, 0.5027, 0.0895], ["Ge", 0.7538, 0.7487, 0.0879], ["Ge", 0.1227, 0.3682, 0.05], ["Sn", 0.3916, 0.1334, 0.0427], ["Ge", 0.1513, 0.8904, 0.0423], ["Sn", 0.3709, 0.6103, 0.0376], ["Ge", 0.6414, 0.3892, 0.0552], ["Sn", 0.8611, 0.1122, 0.0382], ["Ge", 0.6319, 0.8647, 0.0447], ["Sn", 0.8915, 0.6357, 0.0413], ["Ge", 0.0337, 0.2267, 0.0059], ["Ge", 0.3077, 0.9863, 0.9901], ["Ge", 0.053, 0.7442, 0.0017], ["Ge", 0.2033, 0.4964, 0.9994], ["Ge", 0.5153, 0.3031, 0.0095], ["Ge", 0.7071, 0.9968, 0.9934], ["Ge", 0.5424, 0.7169, 0.0012], ["Ge", 0.7386, 0.5094, 0.0054], ["O", 0.2118, 0.0494, 0.7744], ["Hf", 0.6599, 0.9584, 0.6365], ["Ta", 0.502, 0.7256, 0.822], ["O", 0.3556, 0.0659, 0.9464], ["Hf", 0.7565, 0.3352, 0.5305], ["Ta", 0.5244, 0.4083, 0.8593], ["Hf", 0.2803, 0.1024, 0.5813], ["O", 0.9395, 0.7097, 0.6589], ["O", 0.5502, 0.5153, 0.9069], ["O", 0.7975, 0.8545, 0.4551], ["O", 0.3307, 0.6136, 0.9345], ["O", 0.3581, 0.954, 0.8281], ["O", 0.8449, 0.9008, 0.6058], ["O", 0.1311, 0.2813, 0.7509], ["O", 0.1433, 0.8356, 0.6564], ["O", 0.7022, 0.0856, 0.5996], ["Hf", 0.0243, 0.1588, 0.5135], ["Ta", 0.2271, 0.9672, 0.6665], ["Ta", 0.7203, 0.844, 0.7934], ["O", 0.9295, 0.5172, 0.9084], ["O", 0.0094, 0.8227, 0.9599], ["Ta", 0.4516, 0.1138, 0.6996], ["Ta", 0.228, 0.9751, 0.8577], ["Ta", 0.8034, 0.0843, 0.7302], ["O", 0.3435, 0.677, 0.836], ["O", 0.9298, 0.0336, 0.7695], ["Hf", 0.572, 0.2993, 0.7608], ["Hf", 0.903, 0.8986, 0.4974], ["Ta", 0.2235, 0.4098, 0.649], ["O", 0.0997, 0.3032, 0.8966], ["O", 0.5604, 0.2752, 0.8221], ["O", 0.7651, 0.7677, 0.9302], ["O", 0.206, 0.3711, 0.8161], ["O", 0.7783, 0.9699, 0.5317], ["O", 0.6174, 0.1416, 0.4473], ["O", 0.0574, 0.904, 0.4678], ["Ta", 0.0788, 0.3133, 0.842], ["O", 0.8578, 0.8686, 0.8192], ["O", 0.9209, 0.738, 0.5178], ["O", 0.0237, 0.17, 0.8203], ["O", 0.37, 0.4007, 0.6262], ["O", 0.2261, 0.1177, 0.8828], ["Hf", 0.0771, 0.1199, 0.7528], ["O", 0.5729, 0.0239, 0.9692], ["O", 0.862, 0.2028, 0.5435], ["O", 0.995, 0.0181, 0.5467], ["O", 0.2695, 0.4079, 0.7026], ["O", 0.4187, 0.7341, 0.6121], ["O", 0.9641, 0.5326, 0.4791], ["Ta", 0.9293, 0.0195, 0.8315], ["O", 0.2487, 0.8625, 0.8954], ["O", 0.6622, 0.443, 0.766], ["O", 0.2275, 0.5507, 0.765], ["O", 0.2074, 0.8084, 0.7791], ["Ta", 0.2521, 0.3882, 0.7582], ["Hf", 0.2219, 0.2223, 0.9306], ["O", 0.9277, 0.0779, 0.4722], ["O", 0.3352, 0.401, 0.5378], ["O", 0.5254, 0.2555, 0.7058], ["O", 0.1809, 0.7624, 0.5818], ["O", 0.1818, 0.1939, 0.543], ["O", 0.4595, 0.4306, 0.9877], ["O", 0.9848, 0.3235, 0.9683], ["O", 0.7553, 0.0445, 0.6821], ["Ta", 0.713, 0.5346, 0.8088], ["Hf", 0.3712, 0.7699, 0.9232], ["Ta", 0.8955, 0.8595, 0.9225], ["O", 0.5703, 0.2972, 0.8976], ["Ta", 0.0305, 0.1606, 0.6586], ["O", 0.3068, 0.1363, 0.6801], ["O", 0.5375, 0.5552, 0.8264], ["O", 0.7675, 0.4263, 0.9622], ["O", 0.5286, 0.763, 0.9516], ["Hf", 0.0849, 0.6952, 0.6258], ["O", 0.7106, 0.4111, 0.846], ["O", 0.1093, 0.5315, 0.543], ["O", 0.3062, 0.339, 0.4589], ["O", 0.5979, 0.2394, 0.971], ["O", 0.4048, 0.215, 0.5849], ["O", 0.9234, 0.1412, 0.6208], ["O", 0.1695, 0.5579, 0.6455], ["O", 0.4022, 0.3473, 0.7688], ["O", 0.9734, 0.4261, 0.84], ["O", 0.0409, 0.3322, 0.5125], ["O", 0.4419, 0.788, 0.7772], ["O", 0.3293, 0.8434, 0.9754], ["O", 0.9498, 0.7544, 0.8849], ["O", 0.9554, 0.6545, 0.5878], ["O", 0.1118, 0.6112, 0.9835], ["Ta", 0.8864, 0.3781, 0.9295], ["O", 0.4565, 0.0636, 0.7521], ["Hf", 0.6944, 0.2144, 0.8614], ["O", 0.325, 0.9568, 0.6212], ["O", 0.9352, 0.1724, 0.7092], ["O", 0.8252, 0.2642, 0.8974], ["Ta", 0.3262, 0.8272, 0.5796], ["O", 0.599, 0.699, 0.4462], ["O", 0.6017, 0.8728, 0.827], ["O", 0.7424, 0.3246, 0.4742], ["O", 0.647, 0.6123, 0.9812], ["O", 0.7057, 0.6457, 0.6041], ["O", 0.416, 0.7568, 0.5399], ["O", 0.5246, 0.0159, 0.6654], ["Hf", 0.3393, 0.9355, 0.7669], ["O", 0.3874, 0.2676, 0.9337], ["Ta", 0.5617, 0.696, 0.5789], ["Ta", 0.4534, 0.3778, 0.5755], ["O", 0.7898, 0.1057, 0.8308], ["Ta", 0.8168, 0.7481, 0.626], ["O", 0.5042, 0.5322, 0.5798], ["O", 0.6546, 0.6927, 0.7871], ["O", 0.0893, 0.6429, 0.8337], ["O", 0.8156, 0.9684, 0.9596], ["O", 0.8333, 0.4817, 0.544], ["Ta", 0.2149, 0.6689, 0.8026], ["O", 0.1479, 0.1574, 0.9785], ["O", 0.3156, 0.97, 0.5487], ["O", 0.7391, 0.6343, 0.8627], ["Hf", 0.3937, 0.4542, 0.9337], ["O", 0.1571, 0.3617, 0.5962], ["O", 0.1519, 0.626, 0.4462], ["O", 0.6171, 0.7083, 0.5278], ["O", 0.8612, 0.5861, 0.8012], ["O", 0.5256, 0.9412, 0.4735], ["O", 0.5076, 0.7491, 0.8805], ["O", 0.0998, 0.0451, 0.6977], ["O", 0.0838, 0.9498, 0.8354], ["Ta", 0.5162, 0.147, 0.9342], ["Ta", 0.1695, 0.3776, 0.5432], ["O", 0.709, 0.1923, 0.7534], ["O", 0.3481, 0.7579, 0.4627], ["O", 0.7227, 0.811, 0.6637], ["O", 0.6008, 0.3315, 0.5546], ["O", 0.3214, 0.9205, 0.7079], ["O", 0.7216, 0.9433, 0.7522], ["O", 0.133, 0.1489, 0.4573], ["O", 0.6007, 0.8505, 0.5959], ["O", 0.915, 0.9894, 0.8865], ["O", 0.1521, 0.0903, 0.6268], ["O", 0.6061, 0.0919, 0.8925], ["Hf", 0.5028, 0.7795, 0.4875], ["Ta", 0.9535, 0.5877, 0.5329], ["O", 0.231, 0.4055, 0.9576], ["Hf", 0.6391, 0.6677, 0.9111], ["O", 0.0934, 0.3063, 0.6633], ["Ta", 0.8401, 0.0476, 0.5738], ["Hf", 0.9312, 0.6061, 0.8567], ["O", 0.3732, 0.4132, 0.8743]]}, "structure_after_r2scan": {"lattice_angstrom": [[11.592, 0.0, 0.0], [0.0, 11.592, 0.0], [0.0, 0.0, 34.104]], "sites_fractional": [["Ge", 0.0348, 0.0179, 0.4364], ["Ge", 0.2192, 0.2393, 0.4254], ["Ge", 0.029, 0.5385, 0.4322], ["Ge", 0.2493, 0.7287, 0.4239], ["Ge", 0.5349, 0.0147, 0.4278], ["Ge", 0.7088, 0.2494, 0.4288], ["Ge", 0.4236, 0.4345, 0.4553], ["Ge", 0.7164, 0.7591, 0.4241], ["Ge", 0.113, 0.3826, 0.3857], ["Sn", 0.3703, 0.1163, 0.3873], ["Ge", 0.1314, 0.875, 0.383], ["Sn", 0.4066, 0.5895, 0.3871], ["Ge", 0.597, 0.3887, 0.3841], ["Sn", 0.8756, 0.1303, 0.388], ["Ge", 0.6249, 0.8859, 0.378], ["Sn", 0.8648, 0.6262, 0.3881], ["Ge", 0.0006, 0.2564, 0.3407], ["Ge", 0.2475, 0.9939, 0.3389], ["Ge", 0.9996, 0.753, 0.3419], ["Ge", 0.2489, 0.4965, 0.3413], ["Ge", 0.4979, 0.2502, 0.3409], ["Ge", 0.7531, 0.0032, 0.3391], ["Ge", 0.5002, 0.7508, 0.3407], ["Ge", 0.7423, 0.4928, 0.3415], ["Ge", 0.125, 0.125, 0.2988], ["Ge", 0.375, 0.375, 0.2988], ["Ge", 0.125, 0.625, 0.2988], ["Ge", 0.375, 0.875, 0.2988], ["Ge", 0.625, 0.125, 0.2988], ["Ge", 0.875, 0.375, 0.2988], ["Ge", 0.625, 0.625, 0.2988], ["Ge", 0.875, 0.875, 0.2988], ["Ge", 0.0041, 0.9959, 0.2577], ["Ge", 0.2459, 0.2541, 0.2577], ["Ge", 0.0041, 0.4959, 0.2577], ["Ge", 0.2459, 0.7541, 0.2577], ["Ge", 0.5041, 0.9959, 0.2577], ["Ge", 0.7459, 0.2541, 0.2577], ["Ge", 0.5041, 0.4959, 0.2577], ["Ge", 0.7459, 0.7541, 0.2577], ["Ge", 0.125, 0.375, 0.2138], ["Sn", 0.375, 0.125, 0.2138], ["Ge", 0.125, 0.875, 0.2138], ["Sn", 0.375, 0.625, 0.2138], ["Ge", 0.625, 0.375, 0.2138], ["Sn", 0.875, 0.125, 0.2138], ["Ge", 0.625, 0.875, 0.2138], ["Sn", 0.875, 0.625, 0.2138], ["Ge", 0.0041, 0.2541, 0.17], ["Ge", 0.2459, 0.9959, 0.17], ["Ge", 0.0041, 0.7541, 0.17], ["Ge", 0.2459, 0.4959, 0.17], ["Ge", 0.5041, 0.2541, 0.17], ["Ge", 0.7459, 0.9959, 0.17], ["Ge", 0.5041, 0.7541, 0.17], ["Ge", 0.7459, 0.4959, 0.17], ["Ge", 0.125, 0.125, 0.1289], ["Ge", 0.375, 0.375, 0.1289], ["Ge", 0.125, 0.625, 0.1289], ["Ge", 0.375, 0.875, 0.1289], ["Ge", 0.625, 0.125, 0.1289], ["Ge", 0.875, 0.375, 0.1289], ["Ge", 0.625, 0.625, 0.1289], ["Ge", 0.875, 0.875, 0.1289], ["Ge", 0.0015, 0.9945, 0.0845], ["Ge", 0.2494, 0.2494, 0.0876], ["Ge", 0.9983, 0.4991, 0.0883], ["Ge", 0.2516, 0.7552, 0.0856], ["Ge", 0.5051, 0.9922, 0.0866], ["Ge", 0.7551, 0.2495, 0.0887], ["Ge", 0.4969, 0.5046, 0.0887], ["Ge", 0.7507, 0.75, 0.0882], ["Ge", 0.1213, 0.3738, 0.0489], ["Sn", 0.3859, 0.1298, 0.0406], ["Ge", 0.1463, 0.8911, 0.0415], ["Sn", 0.3683, 0.6177, 0.0368], ["Ge", 0.6397, 0.3898, 0.0537], ["Sn", 0.8594, 0.1155, 0.0376], ["Ge", 0.6279, 0.8628, 0.0445], ["Sn", 0.8815, 0.6327, 0.0403], ["Ge", 0.0266, 0.2368, 0.0057], ["Ge", 0.3029, 0.9814, 0.9881], ["Ge", 0.0423, 0.746, 0.0032], ["Ge", 0.1993, 0.5087, 0.9992], ["Ge", 0.5079, 0.2997, 0.011], ["Ge", 0.7053, 0.9958, 0.9954], ["Ge", 0.5398, 0.7168, 0.9992], ["Ge", 0.733, 0.506, 0.0019], ["O", 0.1959, 0.0739, 0.7724], ["Hf", 0.6536, 0.947, 0.637], ["Ta", 0.4909, 0.7229, 0.8204], ["O", 0.3684, 0.0309, 0.9418], ["Hf", 0.7543, 0.3227, 0.5312], ["Ta", 0.4986, 0.3902, 0.857], ["Hf", 0.2759, 0.0996, 0.5926], ["O", 0.9343, 0.6931, 0.6602], ["O", 0.5394, 0.5013, 0.9039], ["O", 0.7994, 0.8435, 0.4561], ["O", 0.3406, 0.61, 0.9351], ["O", 0.3341, 0.9989, 0.8314], ["O", 0.8393, 0.8878, 0.6063], ["O", 0.0976, 0.3, 0.7605], ["O", 0.1405, 0.8013, 0.6669], ["O", 0.6951, 0.0719, 0.5994], ["Hf", 0.0259, 0.143, 0.5153], ["Ta", 0.1978, 0.947, 0.6698], ["Ta", 0.7361, 0.7866, 0.7921], ["O", 0.9151, 0.5134, 0.8987], ["O", 0.0008, 0.8228, 0.9602], ["Ta", 0.4224, 0.1128, 0.6932], ["Ta", 0.214, 0.9908, 0.8659], ["Ta", 0.7881, 0.0495, 0.7328], ["O", 0.3259, 0.6746, 0.8291], ["O", 0.9189, 0.0201, 0.7711], ["Hf", 0.5384, 0.258, 0.7606], ["Hf", 0.9045, 0.8843, 0.4988], ["Ta", 0.2261, 0.3771, 0.6521], ["O", 0.0519, 0.3217, 0.8899], ["O", 0.5419, 0.2511, 0.8232], ["O", 0.7605, 0.7424, 0.9304], ["O", 0.1881, 0.3908, 0.82], ["O", 0.7745, 0.957, 0.5313], ["O", 0.6161, 0.1365, 0.4436], ["O", 0.0554, 0.8962, 0.4671], ["Ta", 0.0476, 0.3262, 0.8339], ["O", 0.8632, 0.8526, 0.8191], ["O", 0.9287, 0.7236, 0.5186], ["O", 0.9997, 0.1721, 0.8184], ["O", 0.3719, 0.3939, 0.6285], ["O", 0.1917, 0.1315, 0.8907], ["Hf", 0.0504, 0.1327, 0.7568], ["O", 0.569, 0.0347, 0.9756], ["O", 0.8596, 0.1892, 0.5436], ["O", 0.9894, 0.001, 0.5476], ["O", 0.258, 0.3761, 0.7071], ["O", 0.4154, 0.7224, 0.6143], ["O", 0.9805, 0.5207, 0.4808], ["Ta", 0.9139, 0.0064, 0.8327], ["O", 0.2437, 0.859, 0.8955], ["O", 0.6404, 0.4103, 0.7665], ["O", 0.2207, 0.5574, 0.7605], ["O", 0.2069, 0.8238, 0.7733], ["Ta", 0.2365, 0.3933, 0.7624], ["Hf", 0.1835, 0.2592, 0.9312], ["O", 0.9268, 0.0668, 0.4736], ["O", 0.333, 0.3876, 0.5381], ["O", 0.4985, 0.2522, 0.7033], ["O", 0.1756, 0.7501, 0.5887], ["O", 0.1786, 0.173, 0.5478], ["O", 0.4377, 0.423, 0.9909], ["O", 0.9921, 0.3288, 0.964], ["O", 0.7614, 0.0111, 0.6823], ["Ta", 0.6785, 0.5151, 0.8051], ["Hf", 0.3659, 0.77, 0.9249], ["Ta", 0.8822, 0.8464, 0.9237], ["O", 0.5439, 0.2844, 0.8971], ["Ta", 0.007, 0.1445, 0.6623], ["O", 0.3041, 0.1597, 0.6594], ["O", 0.5167, 0.5368, 0.8255], ["O", 0.7759, 0.4286, 0.9592], ["O", 0.5284, 0.7686, 0.9496], ["Hf", 0.0818, 0.6668, 0.63], ["O", 0.684, 0.3991, 0.8445], ["O", 0.1078, 0.5081, 0.5498], ["O", 0.3059, 0.3358, 0.4552], ["O", 0.5806, 0.2505, 0.9685], ["O", 0.4038, 0.2081, 0.5845], ["O", 0.9102, 0.1325, 0.6208], ["O", 0.1612, 0.5232, 0.6477], ["O", 0.384, 0.3452, 0.7746], ["O", 0.9402, 0.4372, 0.826], ["O", 0.049, 0.3147, 0.5133], ["O", 0.4348, 0.8268, 0.7851], ["O", 0.3241, 0.8331, 0.9786], ["O", 0.9415, 0.7464, 0.8847], ["O", 0.9549, 0.6392, 0.5895], ["O", 0.1061, 0.6194, 0.9823], ["Ta", 0.8887, 0.3758, 0.9236], ["O", 0.4392, 0.0986, 0.7528], ["Hf", 0.6756, 0.2006, 0.8631], ["O", 0.3113, 0.9377, 0.6296], ["O", 0.9131, 0.1586, 0.712], ["O", 0.8068, 0.2642, 0.8964], ["Ta", 0.3202, 0.8179, 0.5843], ["O", 0.5887, 0.7026, 0.4459], ["O", 0.6247, 0.8355, 0.8268], ["O", 0.7397, 0.3145, 0.4749], ["O", 0.631, 0.6006, 0.9777], ["O", 0.7025, 0.64, 0.6007], ["O", 0.4051, 0.7579, 0.5413], ["O", 0.5227, 0.0232, 0.6655], ["Hf", 0.3276, 0.9671, 0.7715], ["O", 0.3579, 0.2548, 0.9374], ["Ta", 0.5549, 0.6888, 0.5783], ["Ta", 0.4512, 0.3683, 0.577], ["O", 0.777, 0.0963, 0.8321], ["Ta", 0.8139, 0.7353, 0.6262], ["O", 0.4973, 0.5265, 0.5782], ["O", 0.6088, 0.6669, 0.7816], ["O", 0.0618, 0.656, 0.8222], ["O", 0.7959, 0.9552, 0.9574], ["O", 0.8358, 0.4676, 0.5427], ["Ta", 0.1979, 0.6816, 0.7962], ["O", 0.1396, 0.1673, 0.9777], ["O", 0.3125, 0.9698, 0.559], ["O", 0.7225, 0.6251, 0.8604], ["Hf", 0.3928, 0.4454, 0.935], ["O", 0.164, 0.3263, 0.6004], ["O", 0.1503, 0.6266, 0.4425], ["O", 0.6073, 0.7043, 0.527], ["O", 0.8152, 0.6221, 0.7947], ["O", 0.5205, 0.9401, 0.4722], ["O", 0.4931, 0.7377, 0.8784], ["O", 0.088, 0.0394, 0.7025], ["O", 0.08, 0.9636, 0.8381], ["Ta", 0.5, 0.1409, 0.9365], ["Ta", 0.1714, 0.3552, 0.5471], ["O", 0.6802, 0.1518, 0.7512], ["O", 0.3403, 0.7606, 0.4628], ["O", 0.7114, 0.792, 0.662], ["O", 0.6003, 0.3254, 0.5561], ["O", 0.3162, 0.9682, 0.7093], ["O", 0.734, 0.8947, 0.7523], ["O", 0.1311, 0.1402, 0.4565], ["O", 0.5882, 0.8454, 0.596], ["O", 0.8988, 0.9753, 0.8869], ["O", 0.1224, 0.0526, 0.6311], ["O", 0.5947, 0.0818, 0.8961], ["Hf", 0.4942, 0.7809, 0.488], ["Ta", 0.9585, 0.5721, 0.5344], ["O", 0.2174, 0.4234, 0.9546], ["Hf", 0.6262, 0.6554, 0.9099], ["O", 0.0825, 0.2822, 0.6662], ["Ta", 0.8338, 0.035, 0.5738], ["Hf", 0.9088, 0.6151, 0.8505], ["O", 0.3519, 0.3999, 0.8766]]}, "definitions": "The barrier for holes is the channel's valence edge less the insulator's, and that for electrons is the insulator's conduction edge less the channel's. By our own rule, the glass's valence edge passes over one filled level for every 20 anions, which in oxides usually puts it 0.2 to 0.7 eV under the highest, and with nitrogen can put it further. Its conduction edge passes over up to as many empty levels that are spread over fewer than ten atoms.", "notes_on_the_results": {"caveats": ["The channel has next to no gap in this calculation, and any that the real one has would lower the barrier for electrons."]}, "run_times": ["r²SCAN and HSE06 on the channel's crystal in our DFT code (8 atoms): 55 s on 16 vCPUs (Intel Xeon).", "melt, quench and vibrations of the glass with PET-MAD, 6 runs (99 atoms): 2,014 to 2,420 s each on 4 vCPUs (AMD EPYC).", "r²SCAN relaxation of the glass in our DFT code, 6 runs (99 atoms): 110 to 450 s each on 16 vCPUs (AMD EPYC, Intel Xeon).", "levels of the glass in our DFT code, once with HSE06 and twice with dielectric-dependent PBE0, 6 runs (99 atoms): 310 to 580 s each on 16 vCPUs (AMD EPYC, Intel Xeon).", "melt and quench of the insulator on the channel with PET-MAD, 10 runs (236 atoms): 723 to 1,510 s each on 16 vCPUs (AMD EPYC).", "r²SCAN relaxation of the stack in our DFT code, 10 runs (236 atoms): 329 to 1,243 s each on 16 vCPUs (Intel Xeon)."]}